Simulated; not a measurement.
{"series": "Light impurities in NiSi₂, between the sites", "what_changes": "the guest", "about": "These values are gathered from the members' own records, and the series may have further members that aren't given here. A pair of members is compared in the methods that have both. The methods disagree on it if two put it in opposite orders, each by more than any stated margin, and it's otherwise too close to tell if one is within that margin. Signs are counted likewise. A percentage is null where the mean size is within the margin. Agreement between methods doesn't show that they're right.", "quantities": [{"quantity": "the static solution energy from the guest's element, in eV", "methods_and_checks": ["Calculated in VASP, in an ideal crystal, at r²SCAN's structures, which began from learned potentials' searches. The other methods are single points. We found no sound measurement for this sort of guest and host, so these values are unchecked."], "agreement": {"margin": 0.03, "all methods": {"on_each_pair's_order": {"agree": 51, "disagree": 1, "too_close_to_tell": 3}}, "r²SCAN+rVV10 against r²SCAN": {"on_each_pair's_order": {"agree": 54, "disagree": 0, "too_close_to_tell": 1}, "mean_difference": -0.0782, "mean_absolute_difference_as_percent_of_the_mean_size": 2.7}, "PBEsol against r²SCAN": {"on_each_pair's_order": {"agree": 52, "disagree": 1, "too_close_to_tell": 2}, "mean_difference": -0.483, "mean_absolute_difference_as_percent_of_the_mean_size": 14.2}, "RPBE against r²SCAN": {"on_each_pair's_order": {"agree": 51, "disagree": 1, "too_close_to_tell": 3}, "mean_difference": -0.245, "mean_absolute_difference_as_percent_of_the_mean_size": 11.9}}}, {"quantity": "the static migration barrier in the easiest direction, in eV"}, {"quantity": "log₁₀ of a lone interstitial's diffusivity in m²/s, in the fastest direction at 400 °C, by transition-state theory with the guest's own vibrations"}]}